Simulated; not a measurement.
{"formula": "SrGa2Se2S2", "space_group": "Cccm", "property": "shifts of the vibrations at Γ with pressure", "method": {"name": "harmonic modes at Γ, from force constants by displacements in r²SCAN+rVV10, in cells with 2% less and more volume, with the shape and atoms relaxed", "program": "The DFT code, with our own scripts for the modes and their slopes", "known_error": "In our tests on 14 insulators without moments, half of 62 measured slopes, all under 10 cm⁻¹ per GPa, were met within 0.4, and nine in ten within 1.1."}, "notes": ["A Grüneisen parameter is −d ln ν/d ln V, and a slope is that times the frequency over the bulk modulus, both at zero pressure and 0 K.", "In our tests, two codes' Grüneisen parameters differed by up to 0.15 for lines above 170 cm⁻¹, and mostly by up to 0.4 for those from 90 to 150, and none under 90 was compared. For a line near 90 cm⁻¹ that pressure softens fast, they were −5.9 and −4.4.", "Polar modes are taken at their transverse frequencies.", "The remaining notes are on the crystal's structure and ground state.", "The gap in r²SCAN+rVV10 is typically 20 to 30% too narrow, by our tests."], "values": {"highest_mode_slope_cm-1_per_GPa": 6.1, "highest_mode_gruneisen_parameter": 0.61, "least_gruneisen_parameter_of_modes_from_50_cm-1": -0.6, "modes": [{"frequency_cm-1": 53, "symmetry": "B3g", "allowed_in": "Raman", "gruneisen_parameter": -0.6, "slope_cm-1_per_GPa": -0.9, "kinetic_energy_and_motion": "Sr 69%, Se 27%"}, {"frequency_cm-1": 55, "symmetry": "B3u", "allowed_in": "infrared", "gruneisen_parameter": 1.4, "slope_cm-1_per_GPa": 1.9, "kinetic_energy_and_motion": "Se 42%, Ga 29%"}, {"frequency_cm-1": 61, "symmetry": "B2g", "allowed_in": "Raman", "gruneisen_parameter": 1.2, "slope_cm-1_per_GPa": 1.9, "kinetic_energy_and_motion": "Se 60%, Sr 33%"}, {"frequency_cm-1": 62, "symmetry": "B2u", "allowed_in": "infrared", "gruneisen_parameter": 1.8, "slope_cm-1_per_GPa": 3.0, "kinetic_energy_and_motion": "Ga 45%, Se 38%, S 16%"}, {"frequency_cm-1": 77, "symmetry": "B3g", "allowed_in": "Raman", "gruneisen_parameter": -0.2, "slope_cm-1_per_GPa": -0.4, "kinetic_energy_and_motion": "Se 53%, Ga 36%"}, {"frequency_cm-1": 78, "symmetry": "Au", "allowed_in": "neither Raman nor infrared", "gruneisen_parameter": 1.8, "slope_cm-1_per_GPa": 3.7, "kinetic_energy_and_motion": "Se 51%, Ga 45%"}, {"frequency_cm-1": 80, "symmetry": "B3u", "allowed_in": "infrared", "gruneisen_parameter": 1.3, "slope_cm-1_per_GPa": 2.8, "kinetic_energy_and_motion": "Sr 52%, Ga 32%"}, {"frequency_cm-1": 94, "symmetry": "B2g", "allowed_in": "Raman", "gruneisen_parameter": 0.1, "slope_cm-1_per_GPa": 0.3, "kinetic_energy_and_motion": "Ga 43%, Se 39%, Sr 18%"}, {"frequency_cm-1": 99, "symmetry": "B1u", "allowed_in": "infrared", "gruneisen_parameter": 1.9, "slope_cm-1_per_GPa": 5.1, "kinetic_energy_and_motion": "Sr 73%, Se 17%"}, {"frequency_cm-1": 110, "symmetry": "B1g", "allowed_in": "Raman", "gruneisen_parameter": -0.2, "slope_cm-1_per_GPa": -0.5, "kinetic_energy_and_motion": "Ga 79%, S 18%"}, {"frequency_cm-1": 111, "symmetry": "B2u", "allowed_in": "infrared", "gruneisen_parameter": 1.0, "slope_cm-1_per_GPa": 2.9, "kinetic_energy_and_motion": "Sr 44%, Ga 32%, S 15%"}, {"frequency_cm-1": 115, "symmetry": "Ag", "allowed_in": "Raman", "gruneisen_parameter": 0.0, "slope_cm-1_per_GPa": -0.1, "kinetic_energy_and_motion": "Ga 83%, S 17%"}, {"frequency_cm-1": 121, "symmetry": "B1g", "allowed_in": "Raman", "gruneisen_parameter": 1.9, "slope_cm-1_per_GPa": 5.9, "kinetic_energy_and_motion": "Sr 95%"}, {"frequency_cm-1": 129, "symmetry": "B3g", "allowed_in": "Raman", "gruneisen_parameter": 2.2, "slope_cm-1_per_GPa": 7.5, "kinetic_energy_and_motion": "Se 67%, Sr 19%"}, {"frequency_cm-1": 141, "symmetry": "B2g", "allowed_in": "Raman", "gruneisen_parameter": 2.2, "slope_cm-1_per_GPa": 8.1, "kinetic_energy_and_motion": "Sr 37%, S 28%, Se 26%"}, {"frequency_cm-1": 147, "symmetry": "B3u", "allowed_in": "infrared", "gruneisen_parameter": 1.3, "slope_cm-1_per_GPa": 5.1, "kinetic_energy_and_motion": "Se 58%, Ga 18%"}, {"frequency_cm-1": 153, "symmetry": "B2u", "allowed_in": "infrared", "gruneisen_parameter": 1.7, "slope_cm-1_per_GPa": 7.0, "kinetic_energy_and_motion": "Se 54%, Sr 32%"}, {"frequency_cm-1": 166, "symmetry": "B3g", "allowed_in": "Raman", "gruneisen_parameter": 1.7, "slope_cm-1_per_GPa": 7.5, "kinetic_energy_and_motion": "S 95%"}, {"frequency_cm-1": 170, "symmetry": "B2g", "allowed_in": "Raman", "gruneisen_parameter": 1.84, "slope_cm-1_per_GPa": 8.2, "kinetic_energy_and_motion": "S 71%, Se 16%"}, {"frequency_cm-1": 174, "symmetry": "B1g", "allowed_in": "Raman", "gruneisen_parameter": 0.19, "slope_cm-1_per_GPa": 0.9, "kinetic_energy_and_motion": "Se 67%, Ga 29%"}, {"frequency_cm-1": 175, "symmetry": "Ag", "allowed_in": "Raman", "gruneisen_parameter": 0.18, "slope_cm-1_per_GPa": 0.8, "kinetic_energy_and_motion": "Se 60%, Ga 35%"}, {"frequency_cm-1": 186, "symmetry": "Au", "allowed_in": "neither Raman nor infrared", "gruneisen_parameter": 1.15, "slope_cm-1_per_GPa": 5.6, "kinetic_energy_and_motion": "S 83%, Se 15%"}, {"frequency_cm-1": 195, "symmetry": "B1u", "allowed_in": "infrared", "gruneisen_parameter": 1.41, "slope_cm-1_per_GPa": 7.2, "kinetic_energy_and_motion": "S 83%"}, {"frequency_cm-1": 205, "symmetry": "B3u", "allowed_in": "infrared", "gruneisen_parameter": 0.56, "slope_cm-1_per_GPa": 3.0, "kinetic_energy_and_motion": "Se 59%, Ga 32%; stretches Ga–Se"}, {"frequency_cm-1": 209, "symmetry": "B3g", "allowed_in": "Raman", "gruneisen_parameter": 0.77, "slope_cm-1_per_GPa": 4.3, "kinetic_energy_and_motion": "Se 50%, Ga 49%; stretches Ga–Se"}, {"frequency_cm-1": 213, "symmetry": "B2u", "allowed_in": "infrared", "gruneisen_parameter": 0.76, "slope_cm-1_per_GPa": 4.3, "kinetic_energy_and_motion": "Se 64%, Ga 26%; stretches Ga–Se"}, {"frequency_cm-1": 218, "symmetry": "B2g", "allowed_in": "Raman", "gruneisen_parameter": 0.93, "slope_cm-1_per_GPa": 5.3, "kinetic_energy_and_motion": "Se 58%, Ga 40%; stretches Ga–Se"}, {"frequency_cm-1": 252, "symmetry": "B1u", "allowed_in": "infrared", "gruneisen_parameter": 0.45, "slope_cm-1_per_GPa": 3.0, "kinetic_energy_and_motion": "Ga 58%, Se 41%; stretches Ga–Se"}, {"frequency_cm-1": 259, "symmetry": "Ag", "allowed_in": "Raman", "gruneisen_parameter": 0.43, "slope_cm-1_per_GPa": 2.9, "kinetic_energy_and_motion": "Ga 43%, Se 38%, S 19%; stretches Ga–Se"}, {"frequency_cm-1": 265, "symmetry": "B1g", "allowed_in": "Raman", "gruneisen_parameter": 0.43, "slope_cm-1_per_GPa": 3.0, "kinetic_energy_and_motion": "Ga 46%, Se 31%, S 21%; stretches Ga–Se"}, {"frequency_cm-1": 281, "symmetry": "B3u", "allowed_in": "infrared", "gruneisen_parameter": 0.16, "slope_cm-1_per_GPa": 1.2, "kinetic_energy_and_motion": "S 74%, Ga 25%; stretches Ga–S"}, {"frequency_cm-1": 282, "symmetry": "B2u", "allowed_in": "infrared", "gruneisen_parameter": 0.16, "slope_cm-1_per_GPa": 1.2, "kinetic_energy_and_motion": "S 74%, Ga 25%; stretches Ga–S"}, {"frequency_cm-1": 287, "symmetry": "Au", "allowed_in": "neither Raman nor infrared", "gruneisen_parameter": 0.42, "slope_cm-1_per_GPa": 3.1, "kinetic_energy_and_motion": "Ga 53%, Se 34%; stretches Ga–Se"}, {"frequency_cm-1": 293, "symmetry": "Ag", "allowed_in": "Raman", "gruneisen_parameter": 0.4, "slope_cm-1_per_GPa": 3.1, "kinetic_energy_and_motion": "S 82%, Ga 18%; stretches Ga–S"}, {"frequency_cm-1": 294, "symmetry": "B1g", "allowed_in": "Raman", "gruneisen_parameter": 0.43, "slope_cm-1_per_GPa": 3.3, "kinetic_energy_and_motion": "S 80%, Ga 19%; stretches Ga–S"}, {"frequency_cm-1": 342, "symmetry": "B3u", "allowed_in": "infrared", "gruneisen_parameter": 0.61, "slope_cm-1_per_GPa": 5.5, "kinetic_energy_and_motion": "S 66%, Ga 34%; stretches Ga–S"}, {"frequency_cm-1": 343, "symmetry": "B2u", "allowed_in": "infrared", "gruneisen_parameter": 0.64, "slope_cm-1_per_GPa": 5.7, "kinetic_energy_and_motion": "S 67%, Ga 33%; stretches Ga–S"}, {"frequency_cm-1": 379, "symmetry": "B1g", "allowed_in": "Raman", "gruneisen_parameter": 0.58, "slope_cm-1_per_GPa": 5.8, "kinetic_energy_and_motion": "S 76%, Ga 23%; stretches Ga–S"}, {"frequency_cm-1": 382, "symmetry": "Ag", "allowed_in": "Raman", "gruneisen_parameter": 0.61, "slope_cm-1_per_GPa": 6.1, "kinetic_energy_and_motion": "S 77%, Ga 22%; stretches Ga–S"}], "bulk_modulus_GPa": 38, "percent_change_of_axes_for_1_percent_of_volume": {"a": 0.18, "b": 0.42, "c": 0.4}}, "structure": {"cell": {"a": 6.145, "b": 10.638, "c": 10.711}, "sites": [["Sr", "4a", 0, 0, 0.25], ["Ga", "8l", 0.0061, 0.2637, 0], ["Se", "8k", 0.25, 0.25, 0.3296], ["S", "8l", 0.2292, 0.0873, 0]], "relaxed_in": "r²SCAN+rVV10", "starting_structure": "a calculated one, made by putting other elements into a structure from the Materials Project or the Crystallography Open Database and relaxing it with the learned potential PET-OMat"}, "ground_state": {"method": "r²SCAN+rVV10", "program": "dft", "energy_above_hull_meV_per_atom": 15, "magnetic_order": "none"}, "notes_on_the_results": {"notes": ["A separate calculation of its harmonic spectrum, by frozen waves, found no imaginary mode at its own wavevectors."]}, "run_times": {"this_property": ["r²SCAN+rVV10 relaxation in a fixed cell, 6 runs (14 atoms, 108 k-points): from 11 s (1 step) to 19 s (4 steps) on 16 vCPUs (AMD EPYC), summing to 92 s.", "r²SCAN+rVV10 finite-difference Γ-point phonons with their ground state, 3 runs (14 atoms, 48 k-points): 93 s to 1.8 min each on 16 vCPUs (Intel Xeon), summing to 4.9 min.", "Together these used 1.7 vCPU-hours."]}}